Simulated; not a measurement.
{"formula": "Tl2SiSe3", "space_group": "P-1", "property": "relaxed structure and formation energy", "method": {"name": "r²SCAN+rVV10", "program": "our DFT code", "known_error": "On compounds with a large volume per atom in our tests, it missed measured formation enthalpies by 0.06 eV per atom and volumes by 1.7% on average. Its competing phases and elements may have used any of our builds. Put on one zero, their energies agreed within 0.13 meV per atom in nine of ten, but about one magnetic run in fifty ended in another state."}, "notes": ["A learned potential took the relaxation's first steps, and DFT finished it. No distortion of lower symmetry was looked for, except any that an order of spins or orbitals brings, so the crystal may be unstable against one.", "The values with spin–orbit coupling rest on a further run, with no atom moved. All the others leave it out. In our tests on six compounds, our DFT code and VASP differed by 0.01 eV per atom on average in the coupling's effect on the formation energy.", "The hull is built from a list of measured and predicted phases of these elements, in the same method. Most of those were relaxed by a learned potential and then loosely by DFT, which in a few left the potential's cell as it was.", "Without spin–orbit coupling, which lowers free atoms of Tl, Pb, Bi and Po, the cohesive energy is too high.", "A label such as Tl1 counts that element's sites, in the structure's order.", "The formation energy is relative to hcp Tl, diamond Si and trigonal Se.", "Our list of phases has no other structure of this formula, so none was compared.", "The gap in r²SCAN+rVV10 is typically 20 to 30% too narrow, by our tests."], "values": {"formation_energy_eV_per_atom": -0.548, "energy_above_hull_meV_per_atom": 0, "cohesive_energy_eV_per_atom": 3.49, "band_gap_eV": 1.73, "gap_is_direct": false, "least_direct_gap_eV": 1.88, "density_g_per_cm3": 6.53, "volume_Å3_per_atom": 28.54, "magnetic_order": "none", "formation_energy_with_spin_orbit_eV_per_atom": -0.5, "band_gap_with_spin_orbit_eV": 1.65, "least_direct_gap_with_spin_orbit_eV": 1.73, "dimensions_of_bonding": 3, "is_polar": false, "nearest_neighbours_Å": {"Si–Se": 2.23, "Tl–Se": 3.07}, "neighbours": {"Tl1": "8 Se at 3.17 to 3.79 Å [1 more Se at 4.38 Å]", "Tl2": "7 Se at 3.07 to 3.67 Å and 1 Si at 3.68 Å", "Si": "4 Se (1 at 2.23, 1 at 2.24 and 2 at 2.33 Å) [SiSe₄ tetrahedron, angles 97 to 116°]", "Se1": "1 Si at 2.24 Å and 5 Tl at 3.07 to 3.79 Å", "Se2": "1 Si at 2.23 Å and 5 Tl at 3.18 to 3.55 Å", "Se3": "2 Si at 2.33 Å (83° apart) and 5 Tl at 3.52 to 3.77 Å"}, "shortest_distances_of_other_pairs_Å": {"Si–Si": 3.1, "Tl–Tl": 3.97}, "lowest_mixture_of_other_formulas": [{"formula": "Tl2Si2Se5", "space_group": "C2/c", "share_of_atoms": 0.5, "formation_energy_eV_per_atom": -0.55, "structure_is_by_analogy": true}, {"formula": "Tl4SiSe4", "space_group": "C2/c", "share_of_atoms": 0.5, "formation_energy_eV_per_atom": -0.532, "structure_is_from": "the Materials Project"}], "energy_above_that_mixture_meV_per_atom": -7}, "measured": ["Measured on Tl2SiSe3 (phase not stated): band gap 2.1 eV.", "Measured: density 6.49 g/cm³ (triclinic, X-ray density)."], "structure": {"cell": {"a": 6.802, "b": 6.878, "c": 8.693, "alpha": 111.47, "beta": 91.04, "gamma": 112.92}, "sites": [["Tl", "2i", 0.0598, 0.3888, 0.1686], ["Tl", "2i", 0.3216, 0.2461, 0.6048], ["Si", "2i", 0.4537, 0.0681, 0.1814], ["Se", "2i", 0.1145, 0.984, 0.2299], ["Se", "2i", 0.2849, 0.7407, 0.59], ["Se", "2i", 0.4733, 0.7358, 0.9947]], "relaxed_in": "r²SCAN+rVV10", "before_relaxation": {"source": "a calculated one from the Materials Project", "space_group": "P-1", "cell": {"a": 6.975, "b": 6.989, "c": 8.797, "alpha": 111.85, "beta": 90.29, "gamma": 113.27}, "sites": [["Tl", "2i", 0.0554, 0.3798, 0.1695], ["Tl", "2i", 0.3237, 0.2361, 0.6035], ["Si", "2i", 0.4535, 0.0685, 0.1796], ["Se", "2i", 0.1223, 0.9866, 0.2304], ["Se", "2i", 0.2921, 0.7435, 0.5947], ["Se", "2i", 0.471, 0.7384, 0.9941]]}}, "notes_on_the_results": {"notes": ["Through its 8 Se, Tl1 shares faces with 4 Tl, edges with 6 Tl and 4 Si, and corners with 7 Tl and 3 Si. Through its 7 Se, Tl2 shares faces with 3 Tl, edges with 7 Tl and 3 Si, and corners with 5 Tl and 3 Si. Through its 4 Se, Si shares edges with 7 Tl and 1 Si, and corners with 6 Tl.", "No moments survive from a start with parallel spins.", "The band gap is indirect, from a point near k = (0.59, −0.43, 0.03) to a point near k = (0.23, 0.04, −0.53). The least direct gap lies at the zone-boundary point k = (0.5, −0.5, 0). Here k is in the reciprocal axes of the conventional cell."]}, "run_times": {"relaxation_and_ground_state": ["Our DFT code, r²SCAN+rVV10 single point, 2 runs (12 atoms): 7 s (3×3×3 k-mesh) and 24 s (36 k-points, spin-polarised) on 4 vCPUs.", "Our DFT code, r²SCAN+rVV10 relaxation (12 atoms, 36 k-points, 10 steps): 46 s on 4 vCPUs (Intel Xeon Platinum 8488C).", "Our DFT code, r²SCAN+rVV10 relaxation (12 atoms, 120 k-points, 2 steps): 3 s on one H100 GPU.", "Our DFT code, r²SCAN+rVV10 single point with band energies, 2 runs (12 atoms, 36 k-points): 11 s (bands at 38 k-points) and 53 s (bands at 132 k-points) on 16 vCPUs (Intel Xeon).", "Our DFT code, r²SCAN+rVV10 single point with band energies (12 atoms, 36 k-points, bands at 15 k-points): 16 s on 4 vCPUs (Intel Xeon Platinum 8488C).", "Our DFT code, r²SCAN+rVV10+SOC single point with band energies (12 atoms, 3×3×3 k-mesh, bands at 13 k-points): 3 s on one H100 GPU.", "Together these used 23 vCPU-minutes and 6 s of an H100."]}}